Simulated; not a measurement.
{"formula": "Cs2Pd3USe6", "space_group": "Fmmm", "property": "band gap", "method": {"name": "HSE06, without phonons or spin–orbit coupling", "program": "dft", "known_error": "We have no test on such magnets, and in our tests on four magnetic dioxides of actinides HSE06 missed the measured gap by 0.3 eV on average."}, "notes": ["The least direct gap is taken within one spin.", "HSE06's band edges were sought on its k-mesh, at points where the ground state's bands lie at or near their edges, and where its own levels pointed to a narrower gap. So a place that symmetry doesn't fix is usually taken from those bands, and is only rough.", "Spin–orbit coupling, which is left out, splits a partly filled f shell, and may change this gap markedly.", "Coordinates of k are in the reciprocal axes of the conventional cell.", "The remaining notes are on the crystal's structure and ground state.", "A partly filled 5f shell has several states in r²SCAN, and a calculation can end in one that is up to 0.1 eV per atom above the lowest, with another gap and another ranking of the magnetic orders.", "The ground state's moments on uranium are the spins alone, without the orbital moments that spin–orbit coupling brings. The real moments on uranium, and their order, may be quite different, or they may vanish.", "r²SCAN puts the filled 5f levels of uranium too high and the empty ones too low, so the real gap may be much wider than r²SCAN's.", "r²SCAN+rVV10 can choose the wrong magnetic order, or give one to a crystal that really has none."], "caution": "The crystal's structure or ground state is in some doubt; see the notes after the results.", "values": {"band_gap_eV": 1.58, "gap_type": "between opposite spins", "valence_top_at": "near k = (0.33, 0.02, 1)", "conduction_bottom_at": "zone-boundary point k = (0, 1, 1)", "least_direct_gap_eV": 1.67, "least_direct_gap_at": "near k = (0.33, 0.02, 1)", "band_gap_with_spin_orbit_eV": null}, "structure": {"cell": {"a": 10.11, "b": 15.603, "c": 17.588}, "sites": [["Cs", "8f", 0.25, 0.25, 0.25], ["Cs", "8h", 0, 0.1969, 0], ["Pd", "8g", 0.3285, 0, 0], ["Pd", "16n", 0.1642, 0, 0.1591], ["U", "8i", 0, 0, 0.3326], ["Se", "16m", 0, 0.1077, 0.2002], ["Se", "32p", 0.1904, 0.11, 0.4001]], "relaxed_in": "r²SCAN+rVV10", "starting_structure": "a measured one from the Crystallography Open Database"}, "ground_state": {"method": "r²SCAN+rVV10", "program": "dft", "energy_above_hull_meV_per_atom": 0, "band_gap_eV": 0.19, "band_gap_with_spin_orbit_eV": 0.15, "magnetic_order": "ferromagnetic", "kind_of_order_is_decided_in_this_method": false}, "notes_on_the_results": {"notes": ["The valence top is in the minority spin, and the conduction bottom in the other.", "HSE06 with spin–orbit coupling isn't set up here for magnets. The change that the coupling makes in r²SCAN+rVV10 would leave a gap of 1.54 eV, but what it does to this partly filled shell there needn't hold in HSE06.", "The remaining notes are on the crystal's structure and ground state.", "The magnetic order is undecided, since the lowest states are too close to rank with confidence.", "The gap depends on the order: in r²SCAN+rVV10 and on the same k-points, another state, with opposed spins and no net moment, has a gap that is 0.10 eV wider.", "The ground state's band edges weren't searched for again with spin–orbit coupling, so its gap with that may be too wide."]}, "run_times": {"this_property": ["HSE06 single point with band energies, 2 runs (24 atoms, 16 k-points, bands at 4 k-points, spin-polarised): 10 to 15 min each on 32 vCPUs (AMD EPYC).", "PBEsol+U single point, 3 runs (24 atoms, 4 k-points, spin-polarised): 36 s to 5.4 min each on 4 vCPUs (AMD EPYC), summing to 7.5 min.", "PBEsol+U search for the lowest filling of the orbitals (24 atoms, 4 k-points, spin-polarised, light settings): 19 min on 4 vCPUs (AMD EPYC).", "Together these used 15 vCPU-hours."]}}